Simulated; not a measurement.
{"formula": "MgNiFe4O8", "space_group": "C2/m", "property": "Bader charges", "method": {"name": "r²SCAN+U (U = 2.4 eV on Ni and 2.5 eV on Fe), with Bader's analysis of the density", "program": "our DFT code", "known_error": "In our tests on over 100 crystals, our DFT code's and VASP's mean charges of an element differed by 0.01 e in the median, and by about 0.3 e at most, in perchlorates, where our DFT code's match a calculation with all the electrons."}, "notes": ["Sites are numbered by element in the order of the structure's list, and are given only where an element's atoms differ by 0.05 e or more.", "A Bader charge is not an oxidation state: in a salt it's usually smaller, and in an alloy it also counts how the atoms share the space.", "Our own script averages the atoms' charges, and gives any maximum of the density on a bond between two like atoms of a non-metal or metalloid to those atoms.", "The remaining notes are on the crystal's structure and ground state.", "In our tests on oxides, the gap in r²SCAN with a U missed measured ones by 0.5 eV on average, and was about as often too wide as too narrow.", "r²SCAN+U can choose the wrong magnetic order, or give one to a crystal that really has none."], "values": {"mean_charges_e": {"Mg": 1.75, "Ni": 1.32, "Fe": 1.87, "O": -1.32}, "charges_of_unlike_sites_e": {"Fe1": 1.92, "Fe2": 1.83, "O1": -1.35, "O2": -1.28, "O3": -1.33}, "mean_basin_volumes_Å3": {"Mg": 4.4, "Ni": 8.4, "Fe": 8.4, "O": 12.5}}, "structure": {"cell": {"a": 10.187, "b": 5.934, "c": 5.905, "beta": 124.88}, "sites": [["Mg", "2a", 0, 0, 0], ["Ni", "2c", 0, 0, 0.5], ["Fe", "4f", 0.25, 0.25, 0.5], ["Fe", "4i", 0.3799, 0, 0.1308], ["O", "4i", 0.2472, 0, 0.2627], ["O", "4i", 0.2486, 0, 0.7366], ["O", "8j", 0.0107, 0.2413, 0.2612]], "relaxed_in": "r²SCAN+U (U = 2.4 eV on Ni and 2.5 eV on Fe)", "starting_structure": "a calculated one from the Materials Project"}, "ground_state": {"method": "r²SCAN+U", "program": "our DFT code", "energy_above_hull_meV_per_atom": 1, "magnetic_order": "ferrimagnetic"}, "run_times": {"this_property": ["Our DFT code, r²SCAN+U single point with Bader charges (14 atoms, 294 k-points, spin-polarised): 34 s on 16 vCPUs (AMD EPYC)."]}}